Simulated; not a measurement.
{"formula": "CaZnIn2", "space_group": "Cmcm", "property": "plasma frequency and Fermi velocity", "method": {"name": "r²SCAN", "program": "The DFT code and BoltzTraP2 26.3.1", "known_error": "In our tests on 28 metals, its plasma frequencies missed the measured ones by 13% in the median and were mostly too high, most of all in the magnets Fe and FeSn, at 1.7 and 2.6 times the measured."}, "notes": ["BoltzTraP2 interpolated the bands from 505 irreducible k-points. The sums over the Fermi surface are at 300 K, without spin–orbit coupling. The plasma frequency is Drude's, unscreened. All electrons are taken to have one mean free path λ, which isn't calculated. Correlations that make electrons heavier are left out."], "values": {"plasma_frequency_eV": 4.53, "rms_fermi_velocity_1e5_m_per_s": 7.6, "resistivity_times_mean_free_path_1e-16_ohm_m2": 19.2, "lowest_plasma_frequency_eV": 4.45, "highest_plasma_frequency_eV": 4.68, "resistivity_times_mean_free_path_along_best_axis_1e-16_ohm_m2": 17.7, "resistivity_times_mean_free_path_along_worst_axis_1e-16_ohm_m2": 20.1}, "structure": {"cell": {"a": 4.526, "b": 11.237, "c": 7.427}, "sites": [["Ca", "4c", 0, 0.0725, 0.25], ["Zn", "4c", 0, 0.7898, 0.25], ["In", "8f", 0, 0.3651, 0.0489]], "relaxed_in": "r²SCAN", "starting_structure": "a calculated one from the Alexandria database"}, "ground_state": {"method": "r²SCAN", "program": "dft", "energy_above_hull_meV_per_atom": 75, "magnetic_order": "none"}, "notes_on_the_results": {"notes": ["The plasma frequency is 4.68 eV along b, 4.46 along a and 4.45 along c, with a root mean square of 4.53. On their own k-mesh, these sums have 0.32 states per eV and atom at the Fermi level.", "The resistivity times λ is 17.7 × 10⁻¹⁶ Ω m² along b, 20.0 along a and 20.1 along c, with a harmonic mean of 19.2."]}, "run_times": {"this_property": ["r²SCAN single point with band energies (8 atoms, 240 k-points, bands at 90 k-points): 22 s on 4 vCPUs (AMD EPYC).", "r²SCAN single point with band energies, 4 runs (8 atoms, 240 k-points): from 11 s (bands at 201 k-points) to 15 s (bands at 320 k-points) on 16 vCPUs (AMD EPYC), summing to 51 s.", "BoltzTraP2, band interpolation and Boltzmann transport, 3 runs (8 atoms, 5 bands): from 13 s (505 irreducible k-points) to 17 s (201 irreducible k-points) on 4 vCPUs (Intel Xeon), summing to 46 s.", "Together these used 18 vCPU-minutes."]}}